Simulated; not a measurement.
{"step": "Ti(CH3)2* → Ti(CH2)(CH3)* + H*", "face": "Al₃Ti(110)", "about": "Part of a network of reactions for the thermal atomic layer deposition of Al3Ti on itself. The slab was cut from the crystal at rev-vdW-DF2's lattice (a = 3.833, c = 8.610 Å), and is 8.1 Å thick, with its lowest 57% of atoms held and Al outermost. In rev-vdW-DF2 it had the lowest surface energy of 23 endings of 9 low-index faces that aren't polar, each in its smallest cell, at chemical potentials midway between those of the film's equilibria with its two neighbouring solids. In rev-vdW-DF2's tests of this slab with Cl, CO and an adatom, a finer k-mesh than the energies' moved an energy of adsorption by up to 0.03 eV (1.9%), a wider cell (where the site was the same) by 0.007 eV (0.5%), and more held layers by 0.07 eV (4.5%), where the percentages are of those energies' mean size.", "method": "Plane-wave PAW DFT in our DFT code. rev-vdW-DF2 made the structures and vibrations, from starts that learned potentials proposed, and r²SCAN+rVV10, optB88-vdW and RPBE are single points on those structures. optB88-vdW is close kin to rev-vdW-DF2, so their agreement shows little, and RPBE has no dispersion, so it binds large fragments too weakly. A star marks what is adsorbed. Each fragment is alone in its cell on a clean face, where a film that grows is crowded and rough. Energies are electronic, with no zero-point energy unless they say so. The slab is Al66Ti18, with its lowest 48 atoms held, in a cell of 1.40 nm² by 25 Å, with a dipole correction. Its k-mesh is 2×2 shifted for structures and 3×3 shifted for energies, which are extrapolated from a Gaussian smearing of 0.2 eV. Each energy had a search for lower electronic states. rev-vdW-DF2's also tested for a magnet, and the other methods have spin only where it found one. Wavenumbers are with the slab held still, so by the reduced mass the stretch of a bond to one of its atoms is too low, by up to about half where that atom is much the lighter. Reactants and products are each at their lowest found, and apart, from runs that aren't among those timed here. Atoms count as bonded within 1.22 times the sum of their covalent radii plus 0.1 Å, and hollows of different stacking aren't told apart.", "search": "The learned potential PET-MAD began 18 scans and 40 guesses with the bonds half made, and refined the lowest, which it also tried at 24 other places. Another learned potential climbed from 32 copies of the lowest tops. DFT tried 2 of the lowest paths, and a lower one may exist. Moves between sites and conformers are taken to be faster than the step. One calculator jumped between all these structures, which is the likely cause of any warning on its trajectory's energy.", "known_errors": ["Against 15 barriers of small molecules on Ru, Rh, Ir and NiAl, derived from measurements (three are those of functionals that match molecular beams, one of them RPBE), the mean absolute error was 0.41 eV (46% of the mean size) in rev-vdW-DF2, 0.50 (55%) in r²SCAN+rVV10, 0.35 (39%) in optB88-vdW and 0.16 (18%) in RPBE. On average rev-vdW-DF2 put the 7 from the gas 0.56 eV (77%) too low, the 5 splittings on the surface 0.29 eV (31%) too low and the 3 recombinations 0.28 eV (22%) too high. In rev-vdW-DF2, 29 differences between them of over 0.2 eV (0.87 on average) were 58% off, and 86% had the right sign. So rev-vdW-DF2 missed our pass mark (0.2 eV and 25%, with differences under 50% off and 85% right in sign). RPBE met it. Trends between faces are barely tested. No measured case had a halogen, a precursor or a large ligand, or was on Mo or a silicide.", "In all 26 whole reactions that were checked against tabulated enthalpies (of metal halides, carbonyls and RuO₄), all four methods put the way from the gaseous precursor to the film too far uphill, by a mean 1.6 to 1.9 eV a molecule (47% to 57% of the mean size). Their spread doesn't show this error, and how it's shared among the steps is unknown.", "A random 162 steps were searched again on PET-MAD alone, about three times as hard and from another seed. In rev-vdW-DF2 its top was over 0.1 eV lower (about 14% of a typical barrier) in 24, and that much higher in 11. Only 10 of the lower ones were converged saddles that lead to the products, and those were at most 0.5 eV lower.", "As a test of the program alone, VASP made r²SCAN+rVV10 single points on the same structures for 1099 steps of smaller fragments without spin. Its barriers differed from our DFT code's by a mean 0.004 eV (0.6% of their mean size), and by at most 0.03."], "outcome": "The top is a saddle that was converged on DFT's forces, with a negative curvature along its mode. DFT relaxations from its two sides gave the structures before and after it. Those could stop at 0.05 eV/Å, so either may be a shelf and no true minimum.", "top_above_the_reactants_eV": {"rev-vdW-DF2": 0.75, "r²SCAN+rVV10": 0.85, "optB88-vdW": 0.78, "RPBE": 0.82, "range": "0.10 eV, 12% of their mean size (0.10 eV without RPBE)"}, "reaction_energy_eV": {"rev-vdW-DF2": 0.27, "r²SCAN+rVV10": 0.19, "optB88-vdW": 0.28, "RPBE": 0.42, "range": "0.23 eV, 79% of their mean size (0.09 eV without RPBE)", "signs": "agree"}, "rates": {"about": "By transition-state theory, at kT/h over the highest in free energy of the top and the two sides, with no tunnelling, diffusion or count of equivalent paths. Where two fragments meet, a constant is per site, and is to be multiplied by both coverages. The adsorbate's atoms vibrate harmonically on a rigid slab, with imaginary modes and those under 50 cm⁻¹ raised to that, which understates the entropy of what is loosely bound.", "°C": [200, 300, 400], "forward": {"rev-vdW-DF2_zero_point_change_to_the_top_eV": -0.14, "rev-vdW-DF2_prefactor_over_the_top_at_300_°C_per_s": "4.2e+12", "log10_rate_constant_per_s": {"rev-vdW-DF2": [6.0, 7.2, 8.0], "r²SCAN+rVV10": [5.0, 6.4, 7.3], "optB88-vdW": [5.8, 7.0, 7.9], "RPBE": [5.3, 6.6, 7.6], "range": [1.0, 0.8, 0.7], "range_without_RPBE": [1.0, 0.8, 0.7]}}, "backward": {"rev-vdW-DF2_zero_point_change_to_the_top_eV": -0.02, "rev-vdW-DF2_prefactor_over_the_top_at_300_°C_per_s": "1.5e+13", "log10_rate_constant_per_s": {"rev-vdW-DF2": [8.2, 9.1, 9.7], "r²SCAN+rVV10": [6.4, 7.6, 8.5], "optB88-vdW": [8.1, 9.0, 9.7], "RPBE": [9.1, 9.9, 10.4], "range": [2.7, 2.3, 1.9], "range_without_RPBE": [1.8, 1.5, 1.2]}}}, "in_rev-vdW-DF2": {"apart": {"Ti(CH3)2*": "Ti to 4 Al and 1 Ti; C to 1 Al (×2)", "Ti(CH2)(CH3)*": "Ti to 5 Al and 1 Ti; C to 2 Al; C to 1 Al", "H*": "H to 2 Al and 1 Ti"}, "along_the_path": {"before": {"eV_against_the_top_on_the_structures_mesh": -0.75, "parting_C6–H7_Å": 1.12, "bonded": "Ti to 4 Al and 1 Ti; C to 1 Al (×2)"}, "top": {"eV_against_the_top_on_the_structures_mesh": 0.0, "parting_C6–H7_Å": 1.67, "bonded": "Ti to 4 Al and 1 Ti; C to 1 Al (×2)"}, "after": {"eV_against_the_top_on_the_structures_mesh": -0.39, "parting_C6–H7_Å": 2.78, "bonded": "Ti to 4 Al and 1 Ti; C to 1 Al (×2); H to 1 Al"}}, "at_the_top": {"bonds_to_the_slab_Å": {"Ti1–Ti(s)": [2.62], "Ti1–Al(s)": [2.71, 2.73, 2.75, 2.88], "C2–Al(s)": [2.19], "C6–Al(s)": [2.16]}, "own_bonds_Å": {"Ti1–C2": 2.23, "C2–H3": 1.11, "C2–H4": 1.1, "C2–H5": 1.11, "Ti1–C6": 2.01, "Ti1–H7": 1.79, "C6–H8": 1.09, "C6–H9": 1.12}, "bader_charge_e": -0.91, "bader_charges_e": {"Ti1": 1.02, "C2": -0.74, "H3": -0.01, "H4": 0.05, "H5": -0.01, "C6": -0.88, "H7": -0.37, "H8": 0.04, "H9": -0.02}, "work_function_eV": {"clean": 4.3, "with_it": 3.9}, "d_band_centre_of_the_bonded_atoms_when_clean_eV": 1.23, "largest_move_of_a_slab_atom_Å": 0.25, "wavenumbers_cm-1": "986i 100 124 176 193 207 213 278 306 371 441 500 561 568 632 787 824 1147 1310 1363 1390 1516 2772 2813 2883 3005 3046", "structure_Å": "Ti1 0.00 0.00 1.24; C2 -1.32 -1.48 2.25; H3 -0.43 -1.48 2.93; H4 -1.88 -2.39 2.54; H5 -1.98 -0.63 2.53; C6 1.54 0.99 2.06; H7 1.64 -0.62 1.61; H8 2.59 1.08 2.39; H9 0.88 1.15 2.95; Ti(s) 0.01 0.06 -1.38; Al(s) -1.35 -2.08 0.15; Al(s) 1.42 2.14 0.24; Al(s) 1.44 -2.02 0.09; Al(s) -1.34 2.22 -0.03"}}, "doubts": ["Some of these results are doubtful; see the notes after them."], "notes_on_the_results": {"doubts": ["Ti(CH2)(CH3)* has a moment in r²SCAN+rVV10 that differs from rev-vdW-DF2's by over 2 μB, so that energy may include the slab's own magnetism."]}, "run_times": ["a search for a fragment's poses with the learned potential PET-MAD (93 atoms): 446 s on 16 vCPUs (AMD EPYC).", "a search for a step's saddles with the learned potential PET-MAD (93 atoms): 538 s on 16 vCPUs (Intel Xeon).", "rev-vdW-DF2 search for a saddle and its ends in our DFT code, with the learned potential PET-MAD choosing the steps (93 atoms): 562 s on 16 vCPUs (AMD EPYC).", "rev-vdW-DF2 relaxation of a slab in our DFT code (84 atoms): 22 s on 16 vCPUs (AMD EPYC).", "rev-vdW-DF2 single point on a slab in our DFT code, with a search for lower electronic states, 3 runs (84 to 93 atoms): 16 to 228 s each on 16 vCPUs (AMD EPYC).", "r²SCAN+rVV10 single point on a slab in our DFT code, with a search for lower electronic states, 2 runs (84 to 93 atoms): 87 to 113 s each on 16 vCPUs (AMD EPYC).", "optB88-vdW single point on a slab in our DFT code, with a search for lower electronic states, 2 runs (84 to 93 atoms): 23 to 57 s each on 16 vCPUs (AMD EPYC).", "RPBE single point on a slab in our DFT code, with a search for lower electronic states, 2 runs (84 to 93 atoms): 21 to 93 s each on 16 vCPUs (AMD EPYC, Intel Xeon).", "searches for saddles and their ends with a learned potential, and not DFT (93 atoms): 13 s on one shared H100.", "rev-vdW-DF2 force constants of an adsorbate by finite differences in our DFT code, 2 runs (93 atoms): 249 to 478 s each on 16 vCPUs (AMD EPYC)."]}